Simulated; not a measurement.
{"formula": "FeCoIr", "space_group": "I4mm", "property": "magnetocrystalline anisotropy and orbital moments", "method": {"name": "r²SCAN with spin–orbit coupling, in the projected form, by second variation, summed by tetrahedra", "program": "dft", "known_error": "On 20 ferromagnetic metals in our tests, given their measured structures and orders, it had the measured easy direction for 16 and the anisotropy constant within a factor of two for 10, but another order can reverse its sign. r²SCAN has no unique form for spins that can tilt. On 60 random magnets with small cells, in the DFT code but with smearing, older PAW data and coarser k-meshes, the spin–orbit part in its multicollinear form, which we trust less, differed from the projected form's by a median of 21%, and had the other sign for 6. In the projected form, second variation came within 10% of self-consistent runs for 56 of the 58 of those that had both."}, "notes": ["These values belong to the calculated collinear order, which may well not be the real one, and another order would have others.", "The anisotropy field is 2K/M, the magnetic hardness is √(K/μ₀M²), and the bound on the energy product is for a coercivity as large as that field.", "With so heavy an element, second variation can be a third off a self-consistent result.", "The anisotropy is for 0 K, and includes the dipolar energy. We haven't tested the orbital moments against measurements.", "The remaining notes are on the crystal's structure and ground state.", "r²SCAN puts the magnetic metals Cr, Fe and Co too low in energy beside many of their compounds, so one that has been made can seem unstable, most of all where that element is among its competing phases.", "The magnetic orders were compared without spin–orbit coupling, which is strong on Ir, and can change which is lowest.", "r²SCAN can give a metal moments that are too large, or that the real one lacks, and can choose the wrong order."], "caution": "The crystal's structure or ground state is in some doubt; see the notes after the results.", "values": {"anisotropy_constant_MJ_per_m3": 10.0, "anisotropy_energy_meV_per_magnetic_atom": 1.2, "easy_axis": "c", "direction_is_clear_of_the_k_point_error": true, "anisotropy_field_T": 14, "magnetic_hardness_parameter": 1.95, "bound_on_the_energy_product_kJ_per_m3": 657, "spin_magnetisation_T": 1.82, "orbital_moments_μB": {"spins along c": {"Fe": 0.072, "Co": 0.043, "Ir": 0.124}, "spins along a": {"Fe": 0.08, "Co": 0.06, "Ir": 0.137}}}, "structure": {"cell": {"a": 2.9, "c": 9.005}, "sites": [["Fe", "2a", 0, 0, 0], ["Co", "2a", 0, 0, 0.3514], ["Ir", "2a", 0, 0, 0.6723]], "relaxed_in": "r²SCAN", "starting_structure": "a calculated one from the Alexandria database"}, "ground_state": {"method": "r²SCAN", "program": "dft", "energy_above_hull_meV_per_atom": 39, "magnetic_order": "ferromagnetic"}, "notes_on_the_results": {"notes": ["Spin–orbit coupling is added to the collinear state by second variation. In r²SCAN the spin moments within atomic spheres are Fe 3.16, Co 2.11, Ir 0.82 μB. The magnetic atoms are taken to be those of Fe and Co.", "The easy axis is c. Spins at right angles to it, along a, cost 1.19 meV per magnetic atom more, so K = 10.05 MJ/m³, to within about 0.21 from the k-points and how they are summed.", "In meV per magnetic atom, the energy along a less that along c is made of +1.26 from spin–orbit coupling in second variation with smearing, −0.05 from removing the smearing and −0.02 from the dipolar fields between the atoms (without a sample's shape). Half the change in each element's spin–orbit energy is Fe −0.16, Co −0.40, Ir +1.71. That splits what two elements cause together equally between them, and would add up to the first part if second order were exact.", "Orbital moments are means over a site's atoms, projected on orthogonalised (Löwdin) atomic orbitals, in second variation, and positive where parallel to the atom's spin.", "The dipolar part is summed over the spin density of the run without spin–orbit coupling. It leaves out each atom's field on itself, taking an atom to be all the points that lie nearest to it.", "In its projected form, r²SCAN sees the spin density only along the direction that is being tested, so a tilt of the spins away from that direction has no exchange field.", "The finest k-mesh has 30,375 points. The directions' energies are summed on it by tetrahedra, which have no smearing but converge more slowly with the k-mesh. The density, the spin and orbital moments and the elements' shares have a Gaussian smearing of 0.1 eV. The PAW data and the cutoff, of 627 eV, are the defaults of the DFT code.", "The remaining notes are on the crystal's structure and ground state.", "The crystal's relaxation moved far from the starting structure.", "The crystal's relaxation began in space group Imm2 with 3 atoms in the primitive cell, and ended within 0.03 Å of the higher symmetry of space group I4mm."]}, "run_times": {"this_property": ["r²SCAN single point (3 atoms, 1,125 k-points, spin-polarised): 10 s on 4 vCPUs (Intel Xeon).", "NumPy and SciPy, dipolar sum over the spin density: 1 s on 4 vCPUs (Intel Xeon).", "r²SCAN single point with force-theorem magnetic anisotropy, continued from the converged state, 2 runs (3 atoms, 1,125 k-points, spin-polarised): 76 s (9,000-point k-mesh for the non-self-consistent bands) and 2.8 min (30,375-point k-mesh for the non-self-consistent bands) on 4 vCPUs (Intel Xeon).", "Together these used 17 vCPU-minutes."]}}